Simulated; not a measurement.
{"formula": "MgCdSi2P4", "space_group": "I-4", "property": "point defect", "of": {"defect": "P vacancy"}, "method": {"name": "HSE06 supercell at one k-point, with the atoms held where r²SCAN left them after a search in PBEsol, and corrected for its size", "program": "VASP 6.6.1, with our DFT code for the band gap and the permittivities, and pydefect 0.10.1 for the correction", "known_error": "Seven anion vacancies' levels were 0.5 eV from measured ones on average."}, "notes": ["Charges from +3 to −3 were calculated, in a supercell of 48 atoms whose images lie 10.4 Å apart. There, at one mean-value k-point, away from Γ, VASP relaxed 19 defect structures with PBEsol, and then, with r²SCAN, the best at each charge that the defect held. A relaxation stops, often at its first step in the second functional, once it is predicted to gain under 4 meV more in the first or 8 meV in the second, and that gain is counted. One that runs out of steps may have up to 50 meV left. The size correction (after Kumagai and Oba) uses a static permittivity of 10.9 to 11.1 by axis.", "VASP then ran HSE06 on six of the defect's structures and on the perfect cell, with the atoms held. Those are the states that were stable in r²SCAN or might become so, and the hybrid hasn't tested any other charge. The valence-band top is the perfect cell's highest level, moved by r²SCAN's step from its k-point to the true top, and the gap of 2.1 eV is HSE06's by our DFT code.", "The remaining notes are on the crystal's structure and ground state.", "The gap in r²SCAN is typically 20 to 30% too narrow, by our tests."], "caution": "Some of these results are doubtful; see the notes after them.", "structure": {"cell": {"a": 5.702, "c": 10.355}, "sites": [["Mg", "2a", 0, 0, 0], ["Cd", "2c", 0, 0.5, 0.25], ["Si", "2b", 0, 0, 0.5], ["Si", "2d", 0, 0.5, 0.75], ["P", "8g", 0.2056, 0.253, 0.6231]], "relaxed_in": "r²SCAN", "starting_structure": "a calculated one from the Open Quantum Materials Database"}, "values": {"host_band_gap_eV": 2.11, "stable_charges": [3, 2, 1, 0, -1], "transition_levels": [{"charges": "+3/+2", "above_valence_band_eV": 0.37, "below_conduction_band_eV": 1.75}, {"charges": "+2/+1", "above_valence_band_eV": 0.37, "below_conduction_band_eV": 1.74}, {"charges": "+1/0", "above_valence_band_eV": 1.03, "below_conduction_band_eV": 1.08}, {"charges": "0/-1", "above_valence_band_eV": 1.41, "below_conduction_band_eV": 0.7}]}, "ground_state": {"method": "r²SCAN", "program": "our DFT code", "energy_above_hull_meV_per_atom": 0, "magnetic_order": "none"}, "notes_on_the_results": {"notes": ["As the Fermi level rises through the gap, the defect's charge goes from +3 to +2, then +1, then 0, then −1. (+3/+2) lies 0.37 eV above the valence-band top and 1.75 eV below the conduction-band bottom. (+2/+1) lies 0.37 eV above the valence-band top and 1.74 eV below the conduction-band bottom. (+1/0) lies 1.03 eV above the valence-band top and 1.08 eV below the conduction-band bottom. (0/−1) lies 1.41 eV above the valence-band top and 0.70 eV below the conduction-band bottom.", "Counting from the valence-band top, the study from r²SCAN's energies, in the same gap, has (+3/+2) at 0.29 eV; (+2/+1) at 0.34 eV; (+1/0) at 1.02 eV; (0/−1) at 1.45 eV.", "At a charge of +3, its 2 nearest Si (at first 2.25 Å away) move about 0.6 Å outwards, its nearest Mg (at first 2.54 Å away) moves about 0.35 Å outwards, and its nearest Cd (at first 2.57 Å away) moves about 0.4 Å outwards. At a charge of +2, with one unpaired electron and 44% of the atoms' spin on one Si, its 2 nearest Si (at first 2.25 Å away) move by 0.1 to 0.5 Å outwards, its nearest Mg (at first 2.54 Å away) moves about 0.15 Å outwards, and its nearest Cd (at first 2.57 Å away) moves about 0.35 Å outwards. At a charge of +1, its 2 nearest Si (at first 2.25 Å away) move by up to 0.2 Å outwards and 0.1 Å inwards, its nearest Mg (at first 2.54 Å away) moves about 0.1 Å inwards, and its nearest Cd (at first 2.57 Å away) moves about 0.1 Å outwards. At a charge of 0, with one unpaired electron and 52% of the atoms' spin on two Si, its 2 nearest Si (at first 2.25 Å away) move about 0.1 Å inwards, its nearest Mg (at first 2.54 Å away) moves about 0.45 Å inwards, and its nearest Cd (at first 2.57 Å away) moves about 0.15 Å outwards. At a charge of −1, its 2 nearest Si (at first 2.25 Å away) move about 0.15 Å inwards, its nearest Mg (at first 2.54 Å away) moves about 0.75 Å inwards, and its nearest Cd (at first 2.57 Å away) moves by under 0.05 Å on average.", "The charge +2 is stable by only 0.01 eV, which is within this method's error, so it may not be stable at all."]}, "run_times": {"this_property": ["Our DFT code, r²SCAN single point (8 atoms, 4×4×4 k-mesh): 4 s on 4 vCPUs (AMD EPYC 9R05).", "Our DFT code, HSE06 single point with band energies (8 atoms, 4×4×4 k-mesh, bands at 2 k-points): 31 s on 16 vCPUs (AMD EPYC).", "Our DFT code, r²SCAN single point with band energies (8 atoms, 5×5×5 k-mesh, bands at 4 k-points): 8 s on 4 vCPUs (Intel Xeon 6975P-C).", "Our DFT code, r²SCAN DFPT Γ-point phonons, permittivity and Born charges with their ground state (8 atoms, 5×5×5 k-mesh, further k-points of its own for the field's response): 2.2 min on 4 vCPUs (Intel Xeon Platinum 8488C).", "pydefect, finite-size charge corrections, 27 runs: 2 to 3 s each on 4 vCPUs, summing to 57 s.", "Its runs, timed or not, include those on the perfect crystal, and the semilocal search for the defect's structures."]}}